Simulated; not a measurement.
{"formula": "CaAu2Ga", "space_group": "R-3m", "property": "electric field gradients and quadrupole couplings", "method": {"name": "r²SCAN", "program": "dft", "known_error": "These runs use's own PAW data, which differ from the ground state's."}, "notes": ["The gradients are for atoms at rest. Vzz is the tensor's principal value of largest size. A coupling is the size of eQVzz/h, for the isotope's tabulated quadrupole moment Q (Stone, IAEA, INDC(NDS)-0833, 2021).", "Spin–orbit coupling is left out, which can move the gradients at and beside Au. In our tests it moved some heavy elements' by next to nothing, and Bi's in Bi₂Se₃ by over half."], "caution": "Some of these results are doubtful; see the notes after them.", "values": {"sites": {"Ca": {"Vzz_1e21_V_per_m2": -1.17, "asymmetry": 0.0, "isotope": "43Ca", "quadrupole_coupling_size_MHz": 1.16, "highest_NQR_line_MHz": 0.248}, "Au": {"Vzz_1e21_V_per_m2": 20.7, "asymmetry": 0.0, "Vzz_axis": "along c", "isotope": "197Au", "quadrupole_coupling_size_MHz": 274, "highest_NQR_line_MHz": 137}, "Ga": {"Vzz_1e21_V_per_m2": 8.77, "asymmetry": 0.0, "isotope": "69Ga", "quadrupole_coupling_size_MHz": 36.3, "highest_NQR_line_MHz": 18.1}}}, "structure": {"cell": {"a": 4.491, "c": 14.75}, "sites": [["Ca", "3a", 0, 0, 0], ["Au", "6c", 0, 0, 0.2115], ["Ga", "3b", 0, 0, 0.5]], "relaxed_in": "r²SCAN", "starting_structure": "a calculated one from the Alexandria database"}, "ground_state": {"method": "r²SCAN", "program": "dft", "energy_above_hull_meV_per_atom": 91, "magnetic_order": "none"}, "notes_on_the_results": {"notes": ["By Löwdin's projections in the DFT code, Au's d orbitals hold 9.66 electrons, and dxy + dx²−y² − (dxz + dyz)/2 − dz² is −0.05, with z along the axis of Vzz. These counts move charge from anions to cations, so they compare only between sites with like neighbours, and to about 0.03 electron. A positive imbalance makes Vzz more positive, but uneven p orbitals, which aren't counted, often outweigh it.", "The gradient at Au is less sure than the known error says. Those of linear gold(I) were 11 to 38% too small, and those of square-planar gold(III) up to 1.9 mm/s off, most of all where the measured one is near zero.", "At Ca and Ga, a coarser mesh of k-points may change the gradient by up to a quarter, or by 0.04 × 10²¹ V/m² where it is small.", "The remaining notes are on the crystal's structure and ground state.", "The crystal lies 91 meV per atom above another structure of this formula, one from OQMD in space group Pnma."]}, "run_times": {"this_property": ["r²SCAN single point with electric field gradients (4 atoms, 12,800 k-points): 3.0 min on 4 vCPUs (Intel Xeon).", "r²SCAN single point with electric field gradients on a coarser k-mesh as a check (4 atoms, 5,488 k-points): 39 s on 4 vCPUs (Intel Xeon).", "r²SCAN single point (4 atoms, 2,700 k-points): 41 s on 4 vCPUs (Intel Xeon).", "Together these used 17 vCPU-minutes."]}}